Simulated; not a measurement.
{"formula": "Bi2CdTcO6", "space_group": "R3", "property": "relaxed structure and formation energy", "method": {"name": "r²SCAN", "program": "dft", "known_error": "On oxides and halides in our tests, it missed measured formation enthalpies by 0.07 eV per atom and volumes by 1% on average. Its competing phases and elements may have used any of our builds. Put on one zero, their energies agreed within 0.13 meV per atom in nine of ten, but about one magnetic run in fifty ended in another state."}, "notes": ["A learned potential took the relaxation's first steps, and DFT finished it. No distortion of lower symmetry was looked for, except any that an order of spins or orbitals brings, so the crystal may be unstable against one.", "The values with spin–orbit coupling rest on a further run, with no atom moved and the spins started along c. All the others leave it out. In our tests on four compounds of Pb, formation energies lay 0.12 eV per atom below measured enthalpies on average without the coupling, and 0.03 below with it.", "The hull is built from a list of measured and predicted phases of these elements, in the same method. Most of those were relaxed by a learned potential and then loosely by DFT, which in a few left the potential's cell as it was.", "In our tests the cohesive energies of 22 transition metals missed by 0.4 eV per atom on average, and a compound carries its elements' errors in proportion.", "Without spin–orbit coupling, which lowers free atoms of Tl, Pb, Bi and Po, the cohesive energy is too high.", "The density takes Tc's mass number as 98.", "A label such as Bi1 counts that element's sites, in the structure's order.", "Our list of phases has no other structure of this formula, so none was compared.", "Technetium has no stable isotope, so this crystal is radioactive.", "Its gap is called direct or indirect in the zone of the magnetic cell, which is twice as large as the crystal's primitive cell and folds its bands.", "With spin–orbit coupling a gap in r²SCAN is usually too narrow, so it needn't be nearer the real one than the gap without.", "r²SCAN can choose the wrong magnetic order, or give one to a crystal that really has none."], "caution": "Some of these results are doubtful; see the notes after them.", "values": {"formation_energy_eV_per_atom": -1.368, "energy_above_hull_meV_per_atom": 40, "cohesive_energy_eV_per_atom": 4.26, "band_gap_eV": 1.54, "gap_is_direct": false, "least_direct_gap_eV": 1.61, "density_g_per_cm3": 8.59, "volume_Å3_per_atom": 14.01, "magnetic_order": "antiferromagnetic", "kind_of_order_is_decided_in_this_method": true, "net_moment_μB_per_formula_unit": 0.0, "formation_energy_with_spin_orbit_eV_per_atom": -1.275, "band_gap_with_spin_orbit_eV": 1.29, "dimensions_of_bonding": 3, "is_polar": true, "nearest_neighbours_Å": {"Tc–O": 2.03, "Cd–O": 2.2, "Bi–O": 2.31}, "neighbours": {"Bi1": "6 O (3 at 2.32 and 3 at 2.44 Å)", "Bi2": "6 O (3 at 2.31 and 3 at 2.49 Å)", "Cd": "6 O (3 at 2.20 and 3 at 2.41 Å) [CdO₆ octahedron, angles 77 to 107°]", "Tc": "6 O at 2.03 Å [TcO₆ octahedron, angles 81 to 100°]", "O1": "1 Tc at 2.03 Å, 2 Bi at 2.32 and 2.49 Å and 1 Cd at 2.41 Å", "O2": "1 Tc at 2.03 Å, 1 Cd at 2.20 Å and 2 Bi at 2.31 and 2.44 Å"}, "shortest_distances_of_other_pairs_Å": {"Bi–Tc": 3.07, "Bi–Cd": 3.22, "Cd–Tc": 3.99}, "lowest_mixture_of_other_formulas": [{"formula": "Bi2Tc2O7", "space_group": "Fd-3m", "share_of_atoms": 0.55, "formation_energy_eV_per_atom": -1.516, "structure_is_by_analogy": true}, {"formula": "Bi2CdO4", "space_group": "I4_1/amd", "share_of_atoms": 0.35, "formation_energy_eV_per_atom": -1.282, "structure_is_from": "the Materials Project"}, {"formula": "CdO", "space_group": "Fm-3m", "share_of_atoms": 0.1, "formation_energy_eV_per_atom": -1.257, "structure_is_from": "the Materials Project"}], "energy_above_that_mixture_meV_per_atom": 40}, "structure": {"cell": {"a": 5.817, "c": 14.337}, "sites": [["Bi", "3a", 0, 0, 0], ["Bi", "3a", 0, 0, 0.4938], ["Cd", "3a", 0, 0, 0.2244], ["Tc", "3a", 0, 0, 0.708], ["O", "9b", 0.0776, 0.339, 0.7745], ["O", "9b", 0.0909, 0.7033, 0.2811]], "relaxed_in": "r²SCAN", "before_relaxation": {"source": "a calculated one from the Alexandria database", "space_group": "R3", "cell": {"a": 5.856, "c": 14.694}, "sites": [["Bi", "3a", 0, 0, 0], ["Bi", "3a", 0, 0, 0.4933], ["Cd", "3a", 0, 0, 0.2228], ["Tc", "3a", 0, 0, 0.7058], ["O", "9b", 0.0682, 0.3352, 0.7724], ["O", "9b", 0.0834, 0.6952, 0.2799]]}}, "notes_on_the_results": {"notes": ["Through its 6 O, Bi1 shares a face with 1 Cd, edges with 3 Tc, and corners with 6 Bi (Bi–O–Bi 115 to 123°) and 3 Cd. Through its 6 O, Bi2 shares a face with 1 Tc, edges with 3 Cd, and corners with 6 Bi (Bi–O–Bi 115 to 123°) and 3 Tc. Through its 6 O, Cd shares a face with 1 Bi, edges with 3 Bi, and corners with 3 Bi and 6 Tc. Through its 6 O, Tc shares a face with 1 Bi, edges with 3 Bi, and corners with 3 Bi and 6 Cd.", "The formation energy is relative to rhombohedral Bi, hcp Cd, hcp Tc and O₂ molecules.", "Without a U, the gap in r²SCAN of a compound with moments on an open d shell can be several times too narrow."]}, "run_times": {"relaxation_and_ground_state": ["The learned potential PET-MAD, first guess at the structure, which DFT may not use (10 atoms): 17 s on 4 vCPUs (AMD EPYC).", "r²SCAN single point, 4 runs: from 6 s (10 atoms, 4×4×4 k-mesh, light settings) to 13 s (10 atoms, 4×4×4 k-mesh, spin-polarised) on 4 vCPUs (Intel Xeon), summing to 41 s.", "r²SCAN single point, 5 runs (spin-polarised): from 13 s (20 atoms, 32 k-points, light settings) to 62 s (20 atoms, 162 k-points) on 16 vCPUs (Intel Xeon), summing to 2.1 min.", "r²SCAN relaxation (10 atoms, 4×4×4 k-mesh, spin-polarised, 7 steps): 27 s on 4 vCPUs (Intel Xeon).", "r²SCAN single point with band energies, 3 runs (20 atoms, spin-polarised): from 14 s (24 k-points, bands at 13 k-points) to 1.7 min (162 k-points, bands at 130 k-points) on 16 vCPUs (Intel Xeon), summing to 2.9 min.", "r²SCAN+SOC single point with band energies, 2 runs (20 atoms, 24 k-points): 67 s (with a search for the band edges over many further k-points) and 78 s (bands at 13 k-points) on 16 vCPUs (Intel Xeon).", "Together these used 2.1 vCPU-hours."]}}